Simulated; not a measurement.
{"formula": "Cu2CdSnTe4", "space_group": "I-42m", "property": "self-trapping of a carrier as a small polaron", "of": {"carrier": "hole"}, "method": {"name": "r²SCAN+rVV10 supercell at one k-point, searched from several distortions in PBEsol, with the carrier's self-interaction avoided by taking its energy from an orbital of the distorted, neutral cell and its forces from a run with a twentieth of it", "program": "VASP 6.6.1, with our DFT code for the permittivities", "known_error": "In 34 cases in oxides and halides, of which only three were free holes, it agreed with measurement on whether a carrier traps itself."}, "notes": ["A starting distortion around a single atom was calculated for Cu and Te, and for no other element.", "The values leave out spin–orbit coupling.", "The remaining notes are on the crystal's structure and ground state.", "r²SCAN+rVV10 puts Cu's and Ag's filled d levels too high, so such a compound's gap is typically 0.6 to 1.1 eV too narrow, and can close.", "With spin–orbit coupling a gap in r²SCAN+rVV10 is usually too narrow, so it needn't be nearer the real one than the gap without."], "structure": {"cell": {"a": 6.218, "c": 12.299}, "sites": [["Cu", "4d", 0, 0.5, 0.25], ["Cd", "2a", 0, 0, 0], ["Sn", "2b", 0, 0, 0.5], ["Te", "8i", 0.2479, 0.2479, 0.358]], "relaxed_in": "r²SCAN+rVV10", "starting_structure": "a calculated one from the Materials Project"}, "values": {"trapping_energy_eV": 0.0}, "ground_state": {"method": "r²SCAN+rVV10", "program": "our DFT code", "energy_above_hull_meV_per_atom": 12, "magnetic_order": "none"}, "notes_on_the_results": {"notes": ["The supercell has 48 atoms, and its images lie 11.6 Å apart. In that cell, at one mean-value k-point, away from Γ, VASP relaxed five starting distortions with PBEsol, in which none bound the hole, and then the likeliest of them with r²SCAN+rVV10. In r²SCAN+rVV10, at that k-point, the undistorted cell's highest filled orbital is 48% on Te and 48% on Cu, counting only what lies within spheres about the atoms.", "No self-trapped hole was found. From the likeliest starting structure it spread too far to count as localised in both functionals, even when the forces that it exerts on the atoms were artificially increased. So the trapping energy is given as 0. A large polaron, wider than the cell, isn't ruled out."]}, "run_times": {"this_property": ["Our DFT code, r²SCAN single point, 2 runs (8 atoms): 9 s (36 k-points) and 13 s (144 k-points) on 4 vCPUs (AMD EPYC).", "Our DFT code, r²SCAN single point with band energies, 3 runs (8 atoms, 5×5×5 k-mesh): from 9 s (bands at 3 k-points) to 23 s (bands at 61 k-points) on 4 vCPUs (AMD EPYC), summing to 43 s.", "Our DFT code, r²SCAN DFPT permittivity and Born charges with their ground state (8 atoms, 32 k-points): 8.8 min on 4 vCPUs (AMD EPYC).", "Our DFT code, r²SCAN DFPT Γ-point phonons with their ground state (8 atoms, 32 k-points): 29 min on 4 vCPUs (AMD EPYC)."]}}